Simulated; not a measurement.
{"formula": "TlFeCl3", "space_group": "C2/c", "property": "effective masses", "method": {"name": "r²SCAN+U+rVV10 without spin–orbit coupling or phonons, as the bare bands' conductivity masses, averaged over each edge's carriers at 300 K", "program": "The DFT code and BoltzTraP2 26.3.1"}, "notes": ["A carrier's mass is the harmonic mean over directions.", "The distance to the next band is the least at one k-point, among the states within 0.1 eV of the edge.", "Spin–orbit coupling on its heavy atoms can change the masses markedly.", "The moments are held in their order, which a real crystal may have lost at 300 K. Another order, even of nearly the same energy, can halve or double a heavy mass.", "Values are capped at 50 mₑ. A heavier mass is only rough, and the interpolation's noise can make it far too light.", "These masses can depend strongly on the U, and with the same U two codes differed by a quarter in one of our tests. Real carriers in such a crystal may hop as small polarons, which are left out.", "The remaining notes are on the crystal's structure and ground state.", "In our tests on five chlorides and bromides, the gap in r²SCAN with a U was up to 1.5 eV too narrow.", "r²SCAN+U+rVV10 can choose the wrong magnetic order, or give one to a crystal that really has none.", "With a U, an order of the d orbitals can distort a crystal far more than it really does."], "caution": "Some of these results are doubtful; see the notes after them.", "structure": {"cell": {"a": 6.829, "b": 12.014, "c": 5.996, "beta": 95.43}, "sites": [["Tl", "4e", 0, 0.3254, 0.25], ["Fe", "4a", 0, 0, 0], ["Cl", "4e", 0, 0.8334, 0.25], ["Cl", "8f", 0.2492, 0.4196, 0.71]], "relaxed_in": "r²SCAN+U+rVV10 (U = 2.5 eV on Fe)", "starting_structure": "a calculated one, made by putting other elements into a structure from the Materials Project or the Crystallography Open Database and relaxing it with the learned potential PET-OMat"}, "values": {"electron_mass_mₑ": 25, "electron_masses_by_direction_mₑ": {"at 17° from [10−1]": 14, "at 9° from [101]": 24, "along b": "over 50"}, "electron_density_of_states_mass_mₑ": 12, "effective_density_of_conduction_states_at_300_K_per_cm3": 1e+21, "distance_to_the_next_conduction_band_of_its_spin_eV": 0.11, "hole_mass_mₑ": "over 50", "hole_masses_by_direction_mₑ": {"along a": 34, "along b": "over 50", "normal to the ab plane": "over 50"}, "hole_density_of_states_mass_mₑ": 18, "effective_density_of_valence_states_at_300_K_per_cm3": 2e+21, "distance_to_the_next_valence_band_of_its_spin_eV": 0.4}, "ground_state": {"method": "r²SCAN+U+rVV10", "program": "dft", "energy_above_hull_meV_per_atom": 19, "magnetic_order": "antiferromagnetic"}, "notes_on_the_results": {"notes": ["Electrons: 13.6 mₑ at 17° from [10−1], 23.7 at 9° from [101] and 340 along b, with a harmonic mean of 25.3. Their density-of-states mass, with all bands and valleys, is 12.0 mₑ. At the edge's own wavevector, the next band of its spin lies 0.20 eV higher. Among the states within 0.1 eV of the edge, that vertical distance falls to about 0.11 eV.", "Holes: 33.7 mₑ along a, 340 along b and 470 normal to the ab plane, with a harmonic mean of 86. Their density-of-states mass, with all bands and valleys, is 18.4 mₑ. At the edge's own wavevector, the next band of its spin lies 0.43 eV lower. Among the states within 0.1 eV of the edge, that vertical distance falls to about 0.40 eV.", "The magnetic cell is twice as large as the crystal's primitive cell. That folds the bands, so the next band can be the same one, brought from another wavevector.", "The remaining notes are on the crystal's structure and ground state.", "The crystal's relaxation began in space group P6_3/mmc with 10 atoms in the primitive cell, and didn't keep that symmetry.", "The crystal lies 19 meV per atom above another structure of this formula, one built by analogy with a form of TlMnCl₃, in space group Pnma."], "on_the_method": {"known_error": "We have no test on magnets or on bands as narrow as its electrons' and holes', whose masses depend strongly on the functional and the U, and whose real carriers often hop as small polarons."}}, "run_times": {"this_property": ["r²SCAN+U+rVV10 single point with band energies, 5 runs (20 atoms, 96 k-points, spin-polarised): from 42 s (bands at 1 k-point) to 5.3 min (bands at 320 k-points) on 16 vCPUs (Intel Xeon), summing to 12 min.", "BoltzTraP2, band interpolation and Boltzmann transport (20 atoms, 14 bands, 67 irreducible k-points): 5 s on 4 vCPUs (AMD EPYC).", "Together these used 3.3 vCPU-hours."]}}